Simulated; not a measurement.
{"formula": "BaCa2Zn2Ge2", "space_group": "R-3m", "property": "optical response and colour of a metal", "method": {"name": "r²SCAN", "program": "dft", "known_error": "In our tests on 21 metals, its reflectance near 633 nm missed the measured one by 4 percentage points in the median, but by 19 to 28 in copper, TiN and AuAl₂, and in an earlier test by 38 in VN."}, "notes": ["The spectrum is that of independent particles, without local fields or spin–orbit coupling. The free electrons' damping isn't calculated, but taken as 0.1 eV. The transitions between bands are smeared by 0.1 eV, and their lifetimes, which would smooth peaks and dips, are left out.", "A reflectance is a flat surface's at normal incidence, and the colour is that of its mirror reflection in daylight. They and ε are means over polarisations. The film is free-standing and has that mean ε, and the sunlight is AM1.5G. The sphere is far smaller than the wavelength, and a value for a range is a mean over photon energy. The dip is the lowest clear local minimum from 390 to 750 nm, and its place is only rough.", "The lowest plasmon is taken as the first energy at which ε₁ rises through zero with an ε₂ under 2, or under 5 if that zero is sharp. The strongest peak of energy loss can lie far higher. Over 8 eV ε₁ often grazes zero, so the plasmon can be many eV wide, and another zero could have counted. Its energy hasn't been tested against measurement."], "structure": {"cell": {"a": 4.537, "c": 29.48}, "sites": [["Ba", "3a", 0, 0, 0], ["Ca", "6c", 0, 0, 0.1346], ["Zn", "6c", 0, 0, 0.4214], ["Ge", "6c", 0, 0, 0.2513]], "relaxed_in": "r²SCAN", "starting_structure": "a calculated one from the Alexandria database"}, "values": {"unscreened_plasma_energy_of_free_electrons_eV": 2.93, "least_unscreened_plasma_energy_over_polarisations_eV": 1.16, "polarisation_of_plasmon_and_onset": "across c", "lowest_plasmon_eV": 11.81, "interband_onset_eV": null, "reflectance_percent": {"450 nm": 50, "550 nm": 46, "633 nm": 39, "650 nm": 38}, "permittivity_at_633_nm": {"ε1": 13, "ε2": 15}, "dip_in_reflectance": {"wavelength_nm": 660, "reflectance_percent": 38}, "interband_ε2": {"0.5 eV": 9.8, "0.75 eV": 15, "1 eV": 17, "1.25 eV": 12, "1.5 eV": 9.4, "2 eV": 16, "3 eV": 13, "5 eV": 5.5}, "colour_CIELAB": {"L*": 73, "a*": -4, "b*": -5, "C*": 6}, "sunlight_absorbed_by_an_opaque_piece_percent": 54, "daylight_through_a_10_nm_film_percent": 24, "width_of_hyperbolic_range_eV": 0.39, "absorption_of_a_small_sphere_in_water_um2_per_um3": {"400 to 700 nm": 12, "700 to 1350 nm": 6.5}, "mean_interband_ε2_from_800_to_2500_nm": 13}, "ground_state": {"method": "r²SCAN", "program": "dft", "energy_above_hull_meV_per_atom": 122, "magnetic_order": "none"}, "notes_on_the_results": {"notes": ["The free electrons' plasma energy is 2.93 eV (3.5 across c and 1.2 along c). The plasmon is given for light polarised across c, where the crystal conducts best. That polarisation's ε₁ first rises through zero at 0.85 eV, but with an ε₂ of 6.1 that is too damped to count as a plasmon. The lowest zero that is sharp, or has little loss, is the plasmon at 11.81 eV. By axis, the lowest plasmons are: none under 8 eV (a zero at 0.85 eV is too damped) across c and 1.82 eV (a zero at 0.14 eV is too damped) along c.", "Up to 8 eV, the mean ε₂ of the transitions between bands has local peaks of 20 at 0.9 eV, 19 at 2.5 eV and 15 at 3.4 eV. For light polarised across c, the ε₂ of the transitions between bands is already over 1 at 0.3 eV, the lowest energy that is looked at, so no onset is given. A clear window, in which it stays under 1 just above the plasmon, is looked for only where the plasmon lies under 5 eV.", "At 633 nm, by axis, ε is 18 + 20i across c and 3.4 + 3.2i along c. Depending on the polarisation, it reflects 50% across c and 17% along c, a contrast of 33 points.", "Between 0.5 and 5 eV, a small sphere of it in water absorbs with its most prominent peak at 1.76 eV, where its cross-section for each volume is 15 μm² per μm³ and ε is −1.8 + 4.4i for the polarisation that absorbs most. By 5 eV that cross-section has risen further, to 89. The sphere's plasmon needs ε₁ near −3.5 and a small ε₂.", "From 0.3 eV, the lowest energy that is looked at, to 0.69 eV the crystal is hyperbolic: ε₁ is negative for one polarisation and positive for another, and in both larger in size than ε₂. The loss matters least at 0.50 eV, where ε is −31 + 17i across c and 26 + 14i along c. Its upper end is set by the negative ε₁, and just beyond it ε is −8.6 + 8.8i across c."]}, "run_times": {"this_property": ["r²SCAN single point with independent-particle optics (7 atoms, 432 k-points, 106 bands, k·p interpolation between the k-points): 96 s on 4 vCPUs (Intel Xeon)."]}}